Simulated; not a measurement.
{"formula": "C14H26MnO20S2", "space_group": "P-1", "property": "band gap", "method": {"name": "HSE06, without phonons or spin–orbit coupling", "program": "dft", "known_error": "In our tests on eight chalcogenides of divalent manganese, HSE06 missed the measured gap by 0.3 eV on average, and was about 1 eV too narrow in the one oxide."}, "notes": ["The least direct gap is taken within one spin.", "Excitations within a partly filled d shell can absorb light far below this gap.", "Coordinates of k are in the reciprocal axes of the conventional cell.", "The remaining notes are on the crystal's structure and ground state.", "r²SCAN+U+rVV10 can choose the wrong magnetic order, or give one to a crystal that really has none."], "caution": "The crystal's structure or ground state is in some doubt; see the notes after the results.", "structure": {"cell": {"a": 6.901, "b": 6.966, "c": 13.748, "alpha": 92.46, "beta": 90.05, "gamma": 118.7}, "sites": [["Mn", "1a", 0, 0, 0], ["H", "2i", 0.0919, 0.7295, 0.3486], ["H", "2i", 0.1141, 0.1427, 0.8135], ["H", "2i", 0.0917, 0.2101, 0.3864], ["H", "2i", 0.1301, 0.9234, 0.82], ["H", "2i", 0.14, 0.6594, 0.5805], ["H", "2i", 0.2108, 0.4566, 0.0737], ["H", "2i", 0.1988, 0.4399, 0.9614], ["H", "2i", 0.2972, 0.1703, 0.6163], ["H", "2i", 0.3122, 0.8959, 0.0875], ["H", "2i", 0.336, 0.3237, 0.2447], ["H", "2i", 0.3639, 0.722, 0.2087], ["H", "2i", 0.424, 0.151, 0.0872], ["H", "2i", 0.4608, 0.2226, 0.8692], ["C", "2i", 0.2603, 0.2405, 0.3929], ["C", "2i", 0.3074, 0.6875, 0.5885], ["C", "2i", 0.3394, 0.219, 0.4834], ["C", "2i", 0.3536, 0.7585, 0.4128], ["C", "2i", 0.386, 0.6622, 0.6768], ["C", "2i", 0.397, 0.3019, 0.3138], ["C", "2i", 0.4415, 0.7448, 0.5076], ["O", "2i", 0.0593, 0.3253, 0.7526], ["O", "2i", 0.0623, 0.673, 0.7672], ["O", "2i", 0.1417, 0.3514, 0.0182], ["O", "2i", 0.1599, 0.0608, 0.8558], ["O", "2i", 0.1507, 0.7268, 0.4146], ["O", "2i", 0.207, 0.166, 0.5593], ["O", "2i", 0.294, 0.0177, 0.0636], ["O", "2i", 0.3282, 0.6102, 0.8625], ["O", "2i", 0.379, 0.7107, 0.1384], ["O", "2i", 0.4618, 0.795, 0.3374], ["S", "2i", 0.1982, 0.5651, 0.7721]], "relaxed_in": "r²SCAN+U+rVV10 (U = 1.7 eV on Mn)", "starting_structure": "a measured one from the Crystallography Open Database"}, "values": {"band_gap_eV": 3.63, "gap_type": "indirect", "valence_top_at": "zone-boundary point k = (0.5, 0, −0.5)", "conduction_bottom_at": "zone-boundary point k = (0.5, −0.5, 0.5)", "least_direct_gap_eV": 3.67, "least_direct_gap_at": "zone-boundary point k = (0.5, −0.5, 0.5)", "sizes_of_the_largest_moments_within_atomic_spheres_μB": {"Mn": 4.3}}, "ground_state": {"method": "r²SCAN+U+rVV10", "program": "dft", "energy_above_hull_meV_per_atom": 102, "band_gap_eV": 2.53, "magnetic_order": "ferromagnetic", "kind_of_order_is_decided_in_this_method": false}, "notes_on_the_results": {"notes": ["Both edges belong to the minority spin.", "The remaining notes are on the crystal's structure and ground state.", "Its volume ends 5% smaller than in the measured structure from which it began. The calculation leaves out thermal and zero-point expansion.", "The magnetic order is undecided, since the lowest states are too close to rank with confidence."]}, "run_times": {"this_property": ["HSE06 single point with band energies (63 atoms, 18 k-points, bands at 7 k-points, spin-polarised): 3.9 min on 32 vCPUs (Intel Xeon)."]}}